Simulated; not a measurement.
{"formula": "Ba2ScVO6", "space_group": "Fm-3m", "property": "relaxed structure and formation energy", "method": {"name": "r²SCAN", "program": "dft", "known_error": "On oxides and halides in our tests, it missed measured formation enthalpies by 0.07 eV per atom and volumes by 1% on average. Its competing phases and elements may have used any of our builds. Put on one zero, their energies agreed within 0.13 meV per atom in nine of ten, but about one magnetic run in fifty ended in another state."}, "notes": ["A learned potential took the relaxation's first steps, and DFT finished it. No distortion of lower symmetry was looked for, except any that an order of spins or orbitals brings, so the crystal may be unstable against one.", "The hull is built from a list of measured and predicted phases of these elements, in the same method. Most of those were relaxed by a learned potential and then loosely by DFT, which in a few left the potential's cell as it was.", "In our tests the cohesive energies of 22 transition metals missed by 0.4 eV per atom on average, and a compound carries its elements' errors in proportion.", "The formation energy is relative to bcc Ba, hcp Sc (ferromagnetic in r²SCAN, unlike the real metal; the moments lower that metal by about 40 meV per Sc atom), bcc V and O₂ molecules.", "Our list of phases has no other structure of this formula, so none was compared.", "The gap in r²SCAN is typically 20 to 30% too narrow, by our tests."], "structure": {"cell": {"a": 8.047}, "sites": [["Ba", "8c", 0.25, 0.25, 0.25], ["Sc", "4a", 0, 0, 0], ["V", "4b", 0.5, 0.5, 0.5], ["O", "24e", 0.2638, 0, 0]], "relaxed_in": "r²SCAN", "before_relaxation": {"source": "a calculated one from the Alexandria database", "space_group": "Fm-3m", "cell": {"a": 8.146}, "sites": [["Ba", "8c", 0.25, 0.25, 0.25], ["Sc", "4a", 0, 0, 0], ["V", "4b", 0.5, 0.5, 0.5], ["O", "24e", 0.2629, 0, 0]]}}, "values": {"formation_energy_eV_per_atom": -3.223, "energy_above_hull_meV_per_atom": 83, "cohesive_energy_eV_per_atom": 6.2, "band_gap_eV": 1.67, "gap_is_direct": false, "least_direct_gap_eV": 1.72, "density_g_per_cm3": 5.95, "volume_Å3_per_atom": 13.03, "magnetic_order": "none", "dimensions_of_bonding": 3, "is_polar": false, "nearest_neighbours_Å": {"V–O": 1.9, "Sc–O": 2.12, "Ba–O": 2.85}, "neighbours": {"Ba": "12 O at 2.85 Å [BaO₁₂ cuboctahedron]", "Sc": "6 O at 2.12 Å [ScO₆ octahedron]", "V": "6 O at 1.90 Å [VO₆ octahedron]", "O": "1 V at 1.90 Å, 1 Sc at 2.12 Å (V–O–Sc 180°) and 4 Ba at 2.85 Å"}, "shortest_distances_of_other_pairs_Å": {"Ba–Sc": 3.48, "Ba–V": 3.48}, "lowest_mixture_of_other_formulas": [{"formula": "Ba3V2O8", "space_group": "R-3m", "share_of_atoms": 0.65, "formation_energy_eV_per_atom": -3.145, "structure_is_from": "the Materials Project"}, {"formula": "BaSc2O4", "space_group": "C2/c", "share_of_atoms": 0.35, "formation_energy_eV_per_atom": -3.602, "structure_is_from": "the Materials Project"}], "energy_above_that_mixture_meV_per_atom": 83}, "notes_on_the_results": {"notes": ["Through its 12 O, Ba shares faces with 6 Ba, 4 Sc and 4 V, and corners with 12 Ba. Through its 6 O, Sc shares faces with 8 Ba, and corners with 6 V. Through its 6 O, V shares faces with 8 Ba, and corners with 6 Sc.", "No moments survive from a start with parallel spins.", "The band gap is indirect, from Γ to X. The least direct gap lies at X."]}, "run_times": {"relaxation_and_ground_state": ["The learned potential PET-OMat, first guess at the structure, which DFT may not use (10 atoms): 10 s on 4 vCPUs (AMD EPYC).", "r²SCAN single point, 2 runs (10 atoms): 5 s (4×4×4 k-mesh, spin-polarised) and 9 s (7×7×7 k-mesh) on 4 vCPUs (Intel Xeon).", "r²SCAN relaxation (10 atoms, 4×4×4 k-mesh, 5 steps): 4 s on 4 vCPUs (AMD EPYC).", "r²SCAN single point with band energies, 2 runs (10 atoms, 4×4×4 k-mesh): 4 s (bands at 6 k-points) and 5 s (bands at 33 k-points) on 4 vCPUs (AMD EPYC).", "Together these used 2.5 vCPU-minutes."]}}